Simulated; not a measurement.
{"formula": "Y3BiO6", "space_group": "R-3", "property": "spin–orbit splittings at the band edges", "method": {"name": "r²SCAN with spin–orbit coupling", "program": "dft", "known_error": "In our tests on 11 semiconductors with no atom heavier than tellurium, r²SCAN's split-off energies were typically 5% under the measured ones (in Carrier and Wei, arXiv:cond-mat/0403409), while its gaps are usually too narrow, and its spin splittings have had only one test against measurement (Sakano et al., arXiv:1205.3005)."}, "notes": ["The bands, and so the gap, were made self-consistent with spin–orbit coupling, with no atom moved.", "The crystal has an inversion, which with time reversal keeps every level twofold, so no band's spins are split.", "Coordinates of k are in the reciprocal axes of the conventional cell.", "The remaining notes are on the crystal's structure and ground state.", "With spin–orbit coupling a gap in r²SCAN is usually too narrow, so it needn't be nearer the real one than the gap without."], "values": {"r²SCAN_gap_without_the_coupling_eV": 3.15, "r²SCAN_gap_with_the_coupling_eV": 2.73, "valence_top_at": "near k = (0, 0, 0.88)", "conduction_bottom_at": "near k = (0.5, 0.5, 0.01)", "valence_spin_splitting_meV": 0, "valence_spin_splitting_coefficient_α_eV_Å": 0, "conduction_spin_splitting_meV": 0, "conduction_spin_splitting_coefficient_α_eV_Å": 0}, "structure": {"cell": {"a": 9.685, "c": 11.482}, "sites": [["Y", "18f", 0.0384, 0.2647, 0.2102], ["Bi", "3a", 0, 0, 0], ["Bi", "3b", 0, 0, 0.5], ["O", "18f", 0.023, 0.2253, 0.4017], ["O", "18f", 0.028, 0.1892, 0.8623]], "relaxed_in": "r²SCAN", "starting_structure": "a calculated one from the Alexandria database"}, "ground_state": {"method": "r²SCAN", "program": "dft", "energy_above_hull_meV_per_atom": 90, "magnetic_order": "none"}, "notes_on_the_results": {"notes": ["Without the coupling, the conduction edge at the zone-boundary point k = (0.5, 0.5, 0) has three levels within 691 meV. With it, the second pair of levels there lies 376 meV higher than the first, and the third 1.06 eV higher. The closest fit to one threefold level has a split-off energy of 703 meV, with the reverse of the coupling's sign in p orbitals. That doesn't count as a value, since levels so far apart may be unrelated, and fit by chance.", "Without the coupling, the valence edge isn't a threefold level that lies clear of the other bands, so it gets no split-off energy.", "The remaining notes are on the crystal's structure and ground state.", "Without spin–orbit coupling, a wide gap in r²SCAN of an oxide of Bi is typically within about 10% of the measured edge of absorption."]}, "run_times": {"this_property": ["r²SCAN+SOC single point with band energies (20 atoms, 32 k-points, with a search for the band edges over many further k-points): 10 s on 16 vCPUs (AMD EPYC)."]}}